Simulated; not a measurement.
{"step": "SiHF2* → SiHF* + F*", "face": "Mo(321)", "about": "Part of a network of reactions for the thermal atomic layer deposition of Mo on itself. The slab was cut from the crystal at rev-vdW-DF2's lattice (a = 3.149 Å), and is 8.2 Å thick, with its lowest 45% of atoms held. It has narrow (110) terraces, between close-packed steps. In rev-vdW-DF2's tests of this slab with Cl, CO and an adatom, a finer k-mesh than the energies' moved an energy of adsorption by up to 0.02 eV (0.9%), a wider cell (where the site was the same) by 0.010 eV (0.5%), and more held layers by 0.007 eV (0.4%), where the percentages are of those energies' mean size.", "method": "Plane-wave PAW DFT in our DFT code. rev-vdW-DF2 made the structures and vibrations, from starts that learned potentials proposed, and r²SCAN+rVV10, optB88-vdW and RPBE are single points on those structures. optB88-vdW is close kin to rev-vdW-DF2, so their agreement shows little, and RPBE has no dispersion, so it binds large fragments too weakly. A star marks what is adsorbed. Each fragment is alone in its cell on a clean face, where a film that grows is crowded and rough. Energies are electronic, with no zero-point energy unless they say so. The slab is Mo66, with its lowest 30 atoms held, in a cell of 1.11 nm² by 25 Å, with a dipole correction. Its k-mesh is 2×2 shifted for structures and 3×3 for energies, which are extrapolated from a Gaussian smearing of 0.2 eV. Each energy had a search for lower electronic states. rev-vdW-DF2's also tested for a magnet, and the other methods have spin only where it found one. Wavenumbers are with the slab held still, so by the reduced mass the stretch of a bond to one of its atoms is too low, by up to about half where that atom is much the lighter. Reactants and products are each at their lowest found, and apart, from runs that aren't among those timed here. Atoms count as bonded within 1.22 times the sum of their covalent radii plus 0.1 Å, and hollows of different stacking aren't told apart.", "search": "The learned potential PET-MAD began 18 scans and 40 guesses with the bonds half made, and refined the lowest, which it also tried at 24 other places. Another learned potential climbed from 32 copies of the lowest tops. DFT tried 4 of the lowest paths, and a lower one may exist. Moves between sites and conformers are taken to be faster than the step. One calculator jumped between all these structures, which is the likely cause of any warning on its trajectory's energy.", "known_errors": ["Against 15 barriers of small molecules on Ru, Rh, Ir and NiAl, derived from measurements (three are those of functionals that match molecular beams, one of them RPBE), the mean absolute error was 0.41 eV (46% of the mean size) in rev-vdW-DF2, 0.50 (55%) in r²SCAN+rVV10, 0.35 (39%) in optB88-vdW and 0.16 (18%) in RPBE. On average rev-vdW-DF2 put the 7 from the gas 0.56 eV (77%) too low, the 5 splittings on the surface 0.29 eV (31%) too low and the 3 recombinations 0.28 eV (22%) too high. In rev-vdW-DF2, 29 differences between them of over 0.2 eV (0.87 on average) were 58% off, and 86% had the right sign. So rev-vdW-DF2 missed our pass mark (0.2 eV and 25%, with differences under 50% off and 85% right in sign). RPBE met it. Trends between faces are barely tested. No measured case had a halogen, a precursor or a large ligand, or was on Mo or a silicide.", "A random 162 steps were searched again on PET-MAD alone, about three times as hard and from another seed. In rev-vdW-DF2 its top was over 0.1 eV lower (about 14% of a typical barrier) in 24, and that much higher in 11. Only 10 of the lower ones were converged saddles that lead to the products, and those were at most 0.5 eV lower.", "As a test of the program alone, VASP made r²SCAN+rVV10 single points on the same structures for 1099 steps of smaller fragments without spin. Its barriers differed from our DFT code's by a mean 0.004 eV (0.6% of their mean size), and by at most 0.03."], "outcome": "The top is a saddle that was converged on DFT's forces, with a negative curvature along its mode. DFT relaxations from its two sides gave the structures before and after it. Those could stop at 0.05 eV/Å, so either may be a shelf and no true minimum.", "top_above_the_reactants_eV": {"rev-vdW-DF2": 0.33, "r²SCAN+rVV10": 0.39, "optB88-vdW": 0.35, "RPBE": 0.28, "range": "0.11 eV, 33% of their mean size (0.06 eV without RPBE)"}, "reaction_energy_eV": {"rev-vdW-DF2": -0.65, "r²SCAN+rVV10": -0.71, "optB88-vdW": -0.63, "RPBE": -0.74, "range": "0.11 eV, 16% of their mean size (0.08 eV without RPBE)", "signs": "agree"}, "rates": {"about": "By transition-state theory, at kT/h over the highest in free energy of the top and the two sides, with no tunnelling, diffusion or count of equivalent paths. Where two fragments meet, a constant is per site, and is to be multiplied by both coverages. The adsorbate's atoms vibrate harmonically on a rigid slab, with imaginary modes and those under 50 cm⁻¹ raised to that, which understates the entropy of what is loosely bound.", "°C": [200, 300, 400], "forward": {"rev-vdW-DF2_zero_point_change_to_the_top_eV": -0.04, "rev-vdW-DF2_prefactor_over_the_top_at_300_°C_per_s": "1.1e+13", "log10_rate_constant_per_s": {"rev-vdW-DF2": [9.8, 10.4, 10.8], "r²SCAN+rVV10": [9.2, 9.9, 10.4], "optB88-vdW": [9.6, 10.3, 10.7], "RPBE": [10.4, 10.9, 11.2], "range": [1.2, 1.0, 0.8], "range_without_RPBE": [0.6, 0.5, 0.4]}}, "backward": {"rev-vdW-DF2_zero_point_change_to_the_top_eV": 0.0, "rev-vdW-DF2_prefactor_over_the_top_at_300_°C_per_s": "5.5e+12", "log10_rate_constant_per_s": {"rev-vdW-DF2": [2.3, 4.1, 5.4], "r²SCAN+rVV10": [1.0, 3.0, 4.5], "optB88-vdW": [2.3, 4.1, 5.4], "RPBE": [1.8, 3.8, 5.1], "range": [1.3, 1.1, 0.9], "range_without_RPBE": [1.3, 1.1, 0.9]}}}, "in_rev-vdW-DF2": {"apart": {"SiHF2*": "F to 1 Mo; Si to 5 Mo; H to 1 Mo", "F*": "F to 2 Mo", "SiHF*": "Si to 6 Mo; H to 1 Mo"}, "along_the_path": {"before": {"eV_against_the_top_on_the_structures_mesh": -0.34, "parting_F1–Si2_Å": 1.73, "bonded": "F to 1 Mo; Si to 5 Mo; H to 1 Mo"}, "top": {"eV_against_the_top_on_the_structures_mesh": 0.0, "parting_F1–Si2_Å": 2.35, "bonded": "F to 1 Mo; Si to 6 Mo; H to 1 Mo"}, "after": {"eV_against_the_top_on_the_structures_mesh": -0.86, "parting_F1–Si2_Å": 3.48, "bonded": "F to 2 Mo; Si to 6 Mo; H to 1 Mo"}}, "at_the_top": {"bonds_to_the_slab_Å": {"F1–Mo(s)": [1.99], "Si2–Mo(s)": [2.46, 2.53, 2.86, 2.92, 3.13, 3.18], "H3–Mo(s)": [1.88]}, "own_bonds_Å": {"Si2–H3": 1.67, "Si2–F4": 1.62}, "bader_charge_e": -0.99, "bader_charges_e": {"F1": -0.7, "Si2": 1.13, "H3": -0.56, "F4": -0.86}, "work_function_eV": {"clean": 4.45, "with_it": 4.9}, "d_band_centre_of_the_bonded_atoms_when_clean_eV": -0.2, "largest_move_of_a_slab_atom_Å": 0.15, "wavenumbers_cm-1": "161i 65 109 116 185 230 286 408 476 823 1179 1408", "structure_Å": "F1 0.00 0.00 1.92; Si2 0.37 2.03 0.79; H3 2.00 1.92 1.10; F4 -0.06 2.57 2.25; Mo(s) -0.50 -0.68 0.11; Mo(s) -0.59 2.01 -1.48; Mo(s) 1.42 0.11 -1.45; Mo(s) 0.39 4.46 -0.72; Mo(s) 2.39 2.52 -0.64; Mo(s) -2.60 1.24 -0.01"}}, "run_times": ["a search for a fragment's poses with the learned potential PET-MAD (70 atoms): 594 s on 16 vCPUs (Intel Xeon).", "a search for a step's saddles with the learned potential PET-MAD (70 atoms): 462 s on 16 vCPUs (AMD EPYC).", "rev-vdW-DF2 search for a saddle and its ends in our DFT code, with the learned potential PET-MAD choosing the steps, 2 runs (70 atoms): 501 to 752 s each on 16 vCPUs (AMD EPYC, Intel Xeon).", "rev-vdW-DF2 relaxation of a slab in our DFT code (66 atoms): 29 s on 16 vCPUs (AMD EPYC).", "rev-vdW-DF2 single point on a slab in our DFT code, with a search for lower electronic states, 3 runs (66 to 70 atoms): 16 to 960 s each on 16 vCPUs (AMD EPYC, Intel Xeon).", "r²SCAN+rVV10 single point on a slab in our DFT code, with a search for lower electronic states, 2 runs (66 to 70 atoms): 117 to 173 s each on 16 vCPUs (AMD EPYC).", "optB88-vdW single point on a slab in our DFT code, with a search for lower electronic states, 2 runs (66 to 70 atoms): 36 to 120 s each on 16 vCPUs (AMD EPYC, Intel Xeon).", "RPBE single point on a slab in our DFT code, with a search for lower electronic states, 2 runs (66 to 70 atoms): 34 to 182 s each on 16 vCPUs (AMD EPYC, Intel Xeon).", "searches for saddles and their ends with a learned potential, and not DFT (70 atoms): 16 s on one shared H100.", "rev-vdW-DF2 force constants of an adsorbate by finite differences in our DFT code (70 atoms): 373 s on 16 vCPUs (AMD EPYC)."]}